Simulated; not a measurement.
{"formula": "Au5Sb", "space_group": "C2/m", "property": "plasma frequency and Fermi velocity", "method": {"name": "r²SCAN", "program": "The DFT code and BoltzTraP2 26.3.1", "known_error": "In our tests on 28 metals, its plasma frequencies missed the measured ones by 13% in the median and were mostly too high, most of all in the magnets Fe and FeSn, at 1.7 and 2.6 times the measured."}, "notes": ["BoltzTraP2 interpolated the bands from 1412 irreducible k-points. The sums over the Fermi surface are at 300 K, without spin–orbit coupling. The plasma frequency is Drude's, unscreened. All electrons are taken to have one mean free path λ, which isn't calculated. Correlations that make electrons heavier are left out."], "caution": "The crystal's structure or ground state is in some doubt; see the notes after the results.", "values": {"plasma_frequency_eV": 6.55, "rms_fermi_velocity_1e5_m_per_s": 9.4, "resistivity_times_mean_free_path_1e-16_ohm_m2": 11.4, "lowest_plasma_frequency_eV": 6.23, "highest_plasma_frequency_eV": 6.81, "resistivity_times_mean_free_path_along_best_axis_1e-16_ohm_m2": 10.5, "resistivity_times_mean_free_path_along_worst_axis_1e-16_ohm_m2": 12.3}, "structure": {"cell": {"a": 5.115, "b": 8.868, "c": 5.137, "beta": 105.07}, "sites": [["Au", "2a", 0, 0, 0], ["Au", "4g", 0, 0.3287, 0], ["Au", "4h", 0, 0.1661, 0.5], ["Sb", "2d", 0, 0.5, 0.5]], "relaxed_in": "r²SCAN", "starting_structure": "a calculated one from the Alexandria database"}, "ground_state": {"method": "r²SCAN", "program": "dft", "energy_above_hull_meV_per_atom": 102, "magnetic_order": "none"}, "notes_on_the_results": {"notes": ["The plasma frequency is 6.81 eV at 6° from the normal to the bc plane, 6.60 at 6° from c and 6.23 along b, with a root mean square of 6.55. On their own k-mesh, these sums have 0.35 states per eV and atom at the Fermi level.", "The resistivity times λ is 10.5 × 10⁻¹⁶ Ω m² at 5° from a, 11.7 at 5° from the normal to the ab plane and 12.3 along b, with a harmonic mean of 11.4.", "The remaining notes are on the crystal's structure and ground state.", "Another structure of this formula, one from Alexandria in space group P-62m, lies 19 meV per atom below the crystal."]}, "run_times": {"this_property": ["r²SCAN single point with band energies (6 atoms, 432 k-points, bands at 193 k-points): 25 s on 4 vCPUs (Intel Xeon).", "r²SCAN single point with band energies, 5 runs (6 atoms, 432 k-points): from 9 s (bands at 320 k-points) to 21 s (bands at 706 k-points) on 16 vCPUs, summing to 69 s.", "BoltzTraP2, band interpolation and Boltzmann transport, 3 runs (6 atoms, 4 bands): from 12 s (193 irreducible k-points) to 15 s (1,412 irreducible k-points) on 4 vCPUs (Intel Xeon), summing to 39 s.", "Together these used 23 vCPU-minutes."]}}